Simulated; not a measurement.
{"formula": "Y3Au", "space_group": "Cmcm", "property": "Mössbauer parameters", "of": {"nucleus": "197Au"}, "method": {"name": "r²SCAN", "program": "dft", "known_error": "Those of linear gold(I) were 11 to 38% too small, and those of square-planar gold(III) up to 1.9 mm/s off, most of all where the measured one is near zero. These runs use the DFT code's usual PAW data, as the ground state did."}, "notes": ["The hyperfine field rests on the calculated magnetic order, leaves out its orbital and dipolar parts, which can be as large, and isn't given as a value. It has hardly been tested at this nucleus, and may be several times off.", "Spin–orbit coupling is left out, which can move the gradients at and beside Au. In our tests it moved some heavy elements' by next to nothing, and Bi's in Bi₂Se₃ by over half.", "The gradients are those of the magnetic state, whose order, uneven filling of the orbitals or slight distortion can give a site a gradient or an asymmetry that the structure's symmetry forbids.", "The line was fitted to shifts from −1.47 to +2.45 mm/s, so one outside that range may be further off.", "The remaining notes are on the crystal's structure and ground state.", "r²SCAN can give a metal moments that are too large, or that the real one lacks, and can choose the wrong order."], "structure": {"cell": {"a": 3.763, "b": 12.571, "c": 9.78}, "sites": [["Y", "4c", 0, 0.0697, 0.25], ["Y", "8f", 0, 0.3625, 0.0605], ["Au", "4c", 0, 0.7551, 0.25]], "relaxed_in": "r²SCAN", "starting_structure": "a calculated one from the Alexandria database"}, "values": {"sites": {"Au": {"isomer_shift_mm_per_s": null, "quadrupole_splitting_mm_per_s": 3.6, "Vzz_1e21_V_per_m2": 33.6, "asymmetry": 0.24, "Vzz_axis": "along a", "contact_hyperfine_field_T": null}}}, "ground_state": {"method": "r²SCAN", "program": "dft", "energy_above_hull_meV_per_atom": 44, "magnetic_order": "ferromagnetic"}, "notes_on_the_results": {"notes": ["The parameters are for atoms at rest. Velocities are for the γ ray of 77.3 keV. The splitting has the sign of eQVzz, for the ground level's tabulated quadrupole moment Q of +547 mb (Stone, IAEA, INDC(NDS)-0833, 2021).", "At Au the isomer shift comes out as +6.94 mm/s.", "At Au the calculation gives a contact hyperfine field of +25.1 T, counted as positive along the crystal's net spin moment.", "By Löwdin's projections in the DFT code, Au's d orbitals hold 9.53 electrons, and dxy + dx²−y² − (dxz + dyz)/2 − dz² is −0.01, with z along the axis of Vzz. These counts move charge from anions to cations, so they compare only between sites with like neighbours, and to about 0.03 electron. A positive imbalance makes Vzz more positive, but uneven p orbitals, which aren't counted, often outweigh it.", "The isomer shift is against a source in Pt, from the density at the nucleus by a straight line that is fitted to the measured shifts of 12 sites. It misses those by nearly a fifth of their range, so the shift isn't given as a value.", "The remaining notes are on the crystal's structure and ground state.", "Another structure of this formula, one from Alexandria in space group Pnma, lies 20 meV per atom below the crystal."]}, "run_times": {"this_property": ["r²SCAN single point with electric field gradients (8 atoms, 1,800 k-points, spin-polarised): 2.1 min on 16 vCPUs (Intel Xeon).", "r²SCAN single point with electric field gradients on a coarser k-mesh as a check (8 atoms, 864 k-points, spin-polarised): 1.9 min on 16 vCPUs (Intel Xeon).", "r²SCAN single point (8 atoms, 432 k-points, spin-polarised): 51 s on 16 vCPUs (Intel Xeon).", "Together these used 77 vCPU-minutes."]}}